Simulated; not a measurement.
{"formula": "Pb2(BO3)Br", "space_group": "P321", "property": "point defect", "of": {"defect": "Pm on Pb's site"}, "method": {"name": "HSE06 supercell at one k-point, with the atoms held where r²SCAN left them after a search in PBEsol, and corrected for its size, with the 4f electrons of Pm held in the core, as many as Pm³⁺ has", "program": "VASP 6.6.1, with our DFT code for the band gap and the permittivities, and pydefect 0.10.1 for the correction", "known_error": "This sort of defect wasn't checked systematically, but donors' levels deeper than 0.1 eV were 0.3 eV from measured ones on average, and anion vacancies' 0.5 eV; any level at which the 4f shell of Pm gains or loses an electron is missing, and so is any charge that needs one."}, "notes": ["Charges from +1 to −1 were calculated, in a supercell of 56 atoms whose images lie 10.0 Å apart. There, at one mean-value k-point, away from Γ, VASP relaxed nine defect structures with PBEsol, and then, with r²SCAN, the best at each charge that the defect held. A relaxation stops, often at its first step in the second functional, once it is predicted to gain under 4 meV more in the first or 8 meV in the second, and that gain is counted. One that runs out of steps may have up to 50 meV left. The size correction (after Kumagai and Oba) uses a static permittivity of 10.9 to 14.5 by axis.", "The 4f electrons of Pm are held in the core, so any band edge, level or trapping that they would bring is left out.", "This Pm has its usual valence at a charge of +1, so at −1 the last electrons may be trapped on the host's atoms beside it. Only the nearest neighbours are listed, so longer bonds may be left out.", "In such a compound of Pb, HSE06's gap may be too wide as well as too narrow, and the levels' depths err with it.", "The remaining notes are on the crystal's structure and ground state.", "The gap in r²SCAN is typically 20 to 30% too narrow, by our tests.", "With spin–orbit coupling a gap in r²SCAN is usually too narrow, so it needn't be nearer the real one than the gap without."], "caution": "Some of these results are doubtful; see the notes after them.", "values": {"host_band_gap_eV": 4.29, "stable_charges": null, "transition_levels": [{"charges": "+1/-1", "above_valence_band_eV": null, "below_conduction_band_eV": null}]}, "structure": {"cell": {"a": 4.99, "c": 6.79}, "sites": [["Pb", "2d", "1/3", "2/3", 0.21], ["B", "1a", 0, 0, 0], ["O", "3e", 0.7238, 0, 0], ["Br", "1b", 0, 0, 0.5]], "relaxed_in": "r²SCAN", "starting_structure": "a calculated one from the Open Quantum Materials Database"}, "ground_state": {"method": "r²SCAN", "program": "our DFT code", "energy_above_hull_meV_per_atom": 0, "magnetic_order": "none"}, "notes_on_the_results": {"notes": ["VASP then ran HSE06 on four of the defect's structures and on the perfect cell, with the atoms held. Those are the states that were stable in r²SCAN or might become so, and the hybrid hasn't tested any other charge. The valence-band top is the perfect cell's highest level, moved by r²SCAN's step from its k-point to the true top, and the gap of 4.3 eV is HSE06's by our DFT code. These values leave out spin–orbit coupling, which narrows the ground state's gap by 0.37 eV.", "As the Fermi level rises through the gap, the defect's charge seems to go from +1 to −1. (+1/−1) isn't settled: at a charge of 0, the study in r²SCAN, with self-interaction taken out, traps its electron, and the hybrid binds it less than that study does, and by under 0.6 eV if at all, on a structure from that study. Whatever that state's energy, the charges +1 and −1 cross 3.87 eV above the valence-band top and 0.41 eV below the conduction-band bottom, so the donor level is at least that deep. The charge of −1 may not be stable at all, since the state at a charge of 0 may lie lower.", "Counting from the valence-band top, the study from r²SCAN's energies, in the same gap, has (+1/0) at 3.59 eV; (0/−1) unsettled at 4.02 eV. That study's energy at a charge of 0 isn't plain r²SCAN's, whose self-interaction tends to spread a carrier. The trapped electron's energy is taken from its orbital, as calculated in the same structure without that carrier.", "At a charge of +1, it has 3 O at 2.27 Å and 3 Br at 3.03 Å, where Pb had 3 O at 2.31 Å. At a charge of −1, it has 4 O at 2.24 to 2.61 Å and 3 Br at 3.07 to 3.20 Å, where Pb had 3 O at 2.31 Å, and one Pb atom has moved 1.2 Å off its site.", "With self-interaction taken out, the study in r²SCAN traps an electron 0.69 eV from the conduction-band bottom, at a charge of 0. Methods can differ by half an eV or more on such a carrier, even on one structure.", "These further numbers aren't settled. A state at a charge of 0 isn't counted, since a carrier is bound less than in r²SCAN with its self-interaction taken out. If it is counted, then by HSE06's own states, at +1, 0 and −1, the metastable (+1/0) lies 0.26 eV below the conduction-band bottom."]}, "run_times": {"this_property": ["Our DFT code, r²SCAN single point, 2 runs (7 atoms): 6 s (100 k-points) and 17 s (288 k-points) on 4 vCPUs.", "Our DFT code, HSE06 single point with band energies (7 atoms, 36 k-points, bands at 1 k-point): 14 s on 16 vCPUs (AMD EPYC).", "Our DFT code, r²SCAN single point with band energies (7 atoms, 144 k-points, bands at 4 k-points): 11 s on 4 vCPUs (Intel Xeon).", "Our DFT code, r²SCAN DFPT Γ-point phonons, permittivity and Born charges with their ground state (7 atoms, 100 k-points, further k-points of its own for the field's response): 33 s on 16 vCPUs (Intel Xeon).", "pydefect, finite-size charge corrections, 21 runs: 2 to 4 s each on 4 vCPUs (AMD EPYC), summing to 57 s.", "Its runs, timed or not, include those on the perfect crystal, and the semilocal search for the defect's structures."]}}